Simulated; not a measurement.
{"formula": "LiOH", "space_group": "P4/nmm", "property": "an error bar on a formation energy", "method": {"name": "BEEF-vdW's ensemble, starting from the crystal as relaxed in r²SCAN+rVV10", "program": "VASP 6.6.1", "settings": {"compare": "elements"}, "run_in": "BEEF-vdW", "as_run": ["Energies in BEEF-vdW, by VASP. Each spread is one standard deviation over its ensemble of functionals, with the structures and densities held.", "The crystal was relaxed again in BEEF-vdW, and its volume grew by 18.9%."], "by_quantity": ["formation energy: BEEF-vdW, with its ensemble's spread"], "in_general": "The crystal, its elements and competing phases are relaxed in BEEF-vdW, which has an ensemble of variants (Wellendorff et al., 2012). All variants are GGAs with the same dispersion, so their spread misses shared errors. Of our 124 nonmagnetic compounds, 65% had a measured enthalpy within one spread. BEEF-vdW's formation enthalpies averaged 0.18 eV per atom too shallow for insulators, 0.12 for carbides, nitrides and borides, and about right for intermetallics. VASP gives the energies, their parts, forces and stresses, and ASE makes the ensemble's members from the parts. Our own scripts step the structures to their minima, take differences between phases, and work out the members' spread and shares."}, "notes": ["Energies in BEEF-vdW, by VASP. Each spread is one standard deviation over its ensemble of functionals, with the structures and densities held.", "It wasn't set against any competing phase."], "caution": "Some of these results are doubtful; see the notes after them.", "values": {"formation_energy_in_BEEF-vdW_in_eV_per_atom": "-1.579 (relaxed again to a c axis 13% longer than its ground state's)", "spread_of_the_formation_energy_over_BEEF-vdW's_ensemble_in_eV_per_atom": "0.165 (relaxed again to a c axis 13% longer than its ground state's)"}, "structure": {"origin_choice": 2, "cell": {"a": 3.497, "c": 4.17}, "sites": [["Li", "2a", 0.75, 0.25, 0], ["O", "2c", 0.25, 0.25, 0.2028], ["H", "2c", 0.25, 0.25, 0.4332]], "relaxed_in": "r²SCAN+rVV10", "starting_structure": "a measured one from the Crystallography Open Database"}, "notes_on_the_results": {"notes": ["The crystal was relaxed again in BEEF-vdW, and its volume grew by 18.9%.", "Formation energy: −1.579 eV per atom, with a spread of 0.165, from bcc Li (space group Im-3m), O₂ molecules and H₂ molecules.", "In BEEF-vdW the crystal relaxed again to a c axis 13% longer than its ground state's. So a difference from a value for the ground state's structure may be partly the structure's."], "on_the_method": {"uncertainty_of_the_calculation": {"formation energy": "0.17 eV per atom"}}}, "run_times": {"this_calculation": ["VASP, BEEF-vdW single point (6 atoms, 96 k-points, light settings): 10 s on 16 vCPUs (Intel Xeon).", "The learned potential PET-OMat, finite-difference Hessian to precondition DFT's relaxation, 3 runs (6 atoms): 8 to 12 s each on 4 vCPUs (AMD EPYC), summing to 29 s.", "VASP, BEEF-vdW relaxation, 3 runs (6 atoms): from 28 s (72 k-points, 3 steps) to 55 s (96 k-points, 9 steps) on 16 vCPUs (AMD EPYC), summing to 2.2 min.", "VASP, BEEF-vdW single point with its error ensemble, 4 runs: from 11 s (1 atom, 18×18×18 k-mesh) to 4.4 min (2 atoms, 1 k-point, spin-polarised) on 16 vCPUs (AMD EPYC), summing to 7.5 min.", "Together these used 2.7 vCPU-hours."]}}